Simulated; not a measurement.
{"layers_of": "SiH3", "formula": "SiH3", "series": "Only the coverage changes.", "face": "NbSi₂(10-12)", "about": "Part of a network of reactions for the thermal atomic layer deposition of NbSi2 on itself. The slab was cut from the crystal at rev-vdW-DF2's lattice (a = 4.810, c = 6.607 Å), and is 7.6 Å thick, with its lowest 52% of atoms held and Si outermost. In rev-vdW-DF2 it had the lowest surface energy, by only 1 to 3%, of 24 endings of 6 low-index faces that aren't polar, each in its smallest cell, at chemical potentials midway between those of the film's equilibria with its two neighbouring solids. In rev-vdW-DF2's tests of this slab with Cl, CO and an adatom, a finer k-mesh than the energies' moved an energy of adsorption by up to 0.006 eV (0.5%), a wider cell (where the site was the same) by 0.01 eV (1.0%), and more held layers by 0.03 eV (2.5%), where the percentages are of those energies' mean size.", "method": "Plane-wave PAW DFT in our DFT code. rev-vdW-DF2 made the structures and vibrations, from starts that learned potentials proposed, and r²SCAN+rVV10, optB88-vdW and RPBE are single points on those structures. optB88-vdW is close kin to rev-vdW-DF2, so their agreement shows little. RPBE has no dispersion, so it binds large fragments too weakly, to the slab and to each other. A star marks what is adsorbed. Energies are electronic, with no zero-point energy unless they say so. PET-MAD ran with D3 dispersion. The slab is Nb27Si60, with its lowest 45 atoms held, in a cell of 1.53 nm² by 25 Å, with a dipole correction. Its k-mesh is 2×2 shifted for structures and 3×3 shifted for energies, which are extrapolated from a Gaussian smearing of 0.2 eV. Each energy had a search for lower electronic states. rev-vdW-DF2's also tested for a magnet, and the other methods have spin only where it found one. Each layer is the lowest that was found with every copy whole and touching the slab, and with no atom of the slab over about 1.8 Å from its site. It has to repeat with the cell, so an order that doesn't fit is missed. Copies may not come within bonding distance, of about 1.25 single bonds, except by metal, Si or B atoms, or as bare P. Nothing here tests a layer against breaking up, or against a compound of the film.", "known_errors": ["Against 9 binding energies of H, O and small molecules on Ru, Rh and Ir, derived from measurements, the mean absolute error was 0.33 eV (29% of the mean size) in rev-vdW-DF2, 0.49 (43%) in r²SCAN+rVV10, 0.33 (29%) in optB88-vdW and 0.29 (25%) in RPBE. In rev-vdW-DF2, all of them were too strong. RPBE's error is mostly that of NH₃ and two alkanes, which it binds too weakly or not at all. In rev-vdW-DF2, 7 differences between them of over 0.2 eV (0.61 on average) were 25% off, and 100% had the right sign. So rev-vdW-DF2 missed our pass mark (0.2 eV and 25%, with differences under 50% off and 85% right in sign). Trends between faces are barely tested. No measured case had a halogen, a precursor or a large ligand, or was on Mo or a compound.", "Against the 7 densest layers seen in vacuum on Ru and Rh, the mean absolute error was 0.10 of a layer (17% of the mean size) in rev-vdW-DF2, 0.14 (23%) in r²SCAN+rVV10, 0.10 (17%) in optB88-vdW and 0.08 (14%) in RPBE. Ours end where one more molecule binds by under 30 kT, partly at assumed temperatures, and Cl's and Br's were 56% and 31% too dense in rev-vdW-DF2, though slow sticking may limit the measured ones. Against 2 measured falls of binding with coverage on Ru, the mean absolute error was 0.18 eV (41% of the mean size) in rev-vdW-DF2, 0.15 (34%) in r²SCAN+rVV10, 0.18 (40%) in optB88-vdW and 0.07 (16%) in RPBE. So rev-vdW-DF2 met our pass mark (20% in the layers, and 0.2 eV and 50% in the falls). No measured case was of a large ligand, or on Mo or a compound.", "For 42 random fragments and faces, a search twice as long from another seed differed by 0.010 eV a copy on average over 216 counts (4% of their mean change with coverage), and 0.24 at worst, where no atom of the slab had moved by over 0.8 Å. Where one had, it was 0.037 eV a copy on average over 69 counts (11% of their mean change with coverage), and 0.23 at worst.", "In 54 random cases with no spin in the narrower cells, VASP's r²SCAN+rVV10 gave the changes in a copy's mean energy with coverage within 0.011 eV of this program's on average (2.4% of their mean size), and 0.05 eV at worst."], "search": "At each count the learned potential PET-MAD began 80 to 96 relaxations, of ordered and random arrangements and of changes to the lowest. Another learned potential also ranked the lowest, with short anneals. DFT relaxed up to 5 of each count, and a lower one may exist.", "reaction": "SiH4(g) → SiH3* + 0.5 H2(g)", "how_to_read": "A further copy's energy is the mean for those added since the row before. Structures have z from the clean slab's highest atom, and leave out H. Distances between copies leave out H. Only the last listed copy vibrates, with everything else still, and it needn't be a typical one.", "clean_face_in_rev-vdW-DF2": {"sides_Å": [[14.34, 0.0], [-4.66, 10.7]], "repeats_of_its_smallest_cell": 3, "work_function_eV": 4.98, "highest_atoms_Å": "Si 5.95 6.00 -2.35; Si 2.73 2.43 -2.35; Si 9.18 9.56 -2.35; Si 8.94 4.89 -1.90; Si 5.71 1.33 -1.90; Si -2.18 8.46 -1.90; Si 10.46 1.90 -1.39; Si 2.58 9.04 -1.39; Si -0.65 5.47 -1.39; Nb 6.76 8.52 -1.57; Nb 3.54 4.95 -1.57; Nb 0.31 1.38 -1.57; Nb 6.58 3.77 -1.20; Nb 3.36 0.20 -1.20; Nb 9.81 7.34 -1.20; Nb 7.97 0.89 -0.74; Nb 0.08 8.02 -0.74; Nb 11.19 4.45 -0.74; Si 12.27 0.23 -0.66; Si 4.38 7.36 -0.66; Si 1.15 3.80 -0.66; Si 7.43 6.20 -0.40; Si 4.20 2.64 -0.40; Si -3.68 9.77 -0.40; Si 4.93 9.74 -0.03; Si 1.70 6.17 -0.03; Si 12.81 2.60 -0.03; Si 8.92 3.30 0.00; Si 1.03 10.43 0.00; Si -2.19 6.86 0.00"}, "layers": [{"copies": 1, "per_nm²": 0.7, "each_further_copy_eV": {"rev-vdW-DF2": -0.98, "r²SCAN+rVV10": -1.04, "optB88-vdW": -0.76, "RPBE": -0.41, "range": "0.63 eV, 79% of their mean size (0.28 eV without RPBE)", "signs": "agree"}, "in_rev-vdW-DF2": {"copies_by_their_bonds": {"H to 1 Nb (×2); Si to 2 Nb and 2 Si": 1}, "bonds_to_the_slab_Å": {"H–Nb": "1.90 to 1.94", "Si–Nb": "2.62 to 2.68", "Si–Si": "2.49 to 2.55"}, "mean_bader_charge_e": -0.43, "work_function_eV": 4.88, "largest_move_of_a_slab_atom_Å": 0.15, "the_last_copy's_wavenumbers_cm-1": "213 242 281 497 577 600 646 1081 1127 1343 1394 2128", "structure_Å": "Si 5.31 5.39 0.54"}}, {"copies": 4, "per_nm²": 2.6, "each_further_copy_eV": {"rev-vdW-DF2": -0.95, "r²SCAN+rVV10": -1.03, "optB88-vdW": -0.88, "RPBE": -0.43, "range": "0.60 eV, 73% of their mean size (0.15 eV without RPBE)", "signs": "agree"}, "mean_of_all_copies_eV": {"rev-vdW-DF2": -0.96, "r²SCAN+rVV10": -1.03, "optB88-vdW": -0.85, "RPBE": -0.42}, "in_rev-vdW-DF2": {"copies_by_their_bonds": {"H to 1 Nb; Si to 1 Nb and 1 Si": 3, "H to 1 Nb (×2); Si to 2 Nb and 2 Si": 1}, "bonds_to_the_slab_Å": {"H–Nb": "1.88 to 2.02", "Si–Nb": "2.62 to 2.87", "Si–Si": "2.30 to 2.54"}, "to_the_nearest_other_copy_Å": "4.46 to 4.55", "mean_bader_charge_e": -0.25, "work_function_eV": 4.5, "largest_move_of_a_slab_atom_Å": 0.16, "the_last_copy_is_bonded": "H to 1 Nb (×2); Si to 2 Nb and 2 Si", "the_last_copy's_wavenumbers_cm-1": "224 243 289 508 593 606 648 1041 1067 1368 1430 2108", "structure_Å": "Si 6.62 5.09 1.39; Si 9.87 8.61 1.39; Si 6.69 0.56 1.82; Si 2.11 1.84 0.54"}}, {"copies": 6, "per_nm²": 3.9, "each_further_copy_eV": {"rev-vdW-DF2": -0.74, "r²SCAN+rVV10": -0.79, "optB88-vdW": -0.7, "RPBE": -0.17, "range": "0.62 eV, 103% of their mean size (0.09 eV without RPBE)", "signs": "agree"}, "mean_of_all_copies_eV": {"rev-vdW-DF2": -0.89, "r²SCAN+rVV10": -0.95, "optB88-vdW": -0.8, "RPBE": -0.34}, "in_rev-vdW-DF2": {"copies_by_their_bonds": {"H to 1 Nb; Si to 1 Nb and 1 Si": 5, "H to 1 Nb; Si to 2 Nb and 3 Si": 1}, "bonds_to_the_slab_Å": {"H–Nb": "1.96 to 2.02", "Si–Nb": "2.67 to 2.87", "Si–Si": "2.30 to 2.91"}, "to_the_nearest_other_copy_Å": "3.83 to 4.58", "mean_bader_charge_e": -0.24, "work_function_eV": 4.33, "largest_move_of_a_slab_atom_Å": 0.18, "the_last_copy_is_bonded": "H to 1 Nb; Si to 1 Nb and 1 Si", "the_last_copy's_wavenumbers_cm-1": "91 185 303 381 443 591 734 881 1249 1528 2146 2165", "structure_Å": "Si 9.60 8.67 1.35; Si 10.03 4.07 1.81; Si 6.39 5.14 1.33; Si 6.65 0.59 1.81; Si 1.87 1.58 0.74; Si -1.08 7.65 1.79"}}, {"copies": 8, "per_nm²": 5.2, "each_further_copy_eV": {"rev-vdW-DF2": -0.65, "r²SCAN+rVV10": -0.69, "optB88-vdW": -0.65, "RPBE": -0.15, "range": "0.54 eV, 101% of their mean size (0.04 eV without RPBE)", "signs": "agree"}, "mean_of_all_copies_eV": {"rev-vdW-DF2": -0.83, "r²SCAN+rVV10": -0.89, "optB88-vdW": -0.76, "RPBE": -0.29}, "in_rev-vdW-DF2": {"copies_by_their_bonds": {"H to 1 Nb; Si to 1 Nb and 1 Si": 5, "Si to 1 Si": 2, "H to 1 Nb (×2); Si to 2 Nb and 2 Si": 1}, "bonds_to_the_slab_Å": {"H–Nb": "1.87 to 2.00", "Si–Nb": "2.62 to 2.86", "Si–Si": "2.30 to 2.54"}, "to_the_nearest_other_copy_Å": "3.73 to 4.03", "mean_bader_charge_e": -0.19, "work_function_eV": 4.49, "largest_move_of_a_slab_atom_Å": 0.25, "the_last_copy_is_bonded": "Si to 1 Si", "the_last_copy's_wavenumbers_cm-1": "91 102 212 266 448 469 817 899 911 2113 2125 2135", "structure_Å": "Si 9.64 8.68 1.35; Si 9.95 4.22 1.74; Si 6.36 5.16 1.34; Si 6.66 0.65 1.76; Si 2.10 1.87 0.51; Si -1.05 7.58 1.79; Si -1.42 1.90 2.46; Si 5.14 9.03 2.38"}}, {"copies": 10, "per_nm²": 6.5, "each_further_copy_eV": {"rev-vdW-DF2": -0.06, "r²SCAN+rVV10": -0.03, "optB88-vdW": -0.11, "RPBE": 0.58, "range": "0.69 eV, 354% of their mean size (0.08 eV without RPBE)", "signs": "differ, but only by RPBE's"}, "mean_of_all_copies_eV": {"rev-vdW-DF2": -0.68, "r²SCAN+rVV10": -0.72, "optB88-vdW": -0.63, "RPBE": -0.12}, "in_rev-vdW-DF2": {"copies_by_their_bonds": {"H to 1 Nb; Si to 1 Nb and 1 Si": 5, "Si to 1 Si": 4, "H to 1 Nb; Si to 2 Nb and 1 Si": 1}, "bonds_to_the_slab_Å": {"H–Nb": "1.93 to 2.02", "Si–Nb": "2.60 to 2.86", "Si–Si": "2.29 to 2.60"}, "to_the_nearest_other_copy_Å": "3.24 to 4.06", "mean_bader_charge_e": -0.13, "work_function_eV": 4.66, "largest_move_of_a_slab_atom_Å": 0.74, "the_last_copy_is_bonded": "Si to 1 Si", "the_last_copy's_wavenumbers_cm-1": "148 176 258 375 518 543 831 903 951 2082 2114 2169", "structure_Å": "Si 1.51 1.28 0.72; Si 2.29 6.47 2.56; Si 13.56 2.90 2.58; Si -1.15 7.75 1.74; Si 10.03 4.04 1.76; Si 6.46 5.18 1.30; Si 9.67 8.68 1.33; Si 6.78 0.49 1.77; Si 5.64 9.26 2.37; Si 3.93 2.92 2.13"}}, {"copies": 12, "per_nm²": 7.8, "each_further_copy_eV": {"rev-vdW-DF2": 0.05, "r²SCAN+rVV10": 0.07, "optB88-vdW": 0.3, "RPBE": 0.81, "range": "0.76 eV, 247% of their mean size (0.25 eV without RPBE)", "signs": "agree"}, "mean_of_all_copies_eV": {"rev-vdW-DF2": -0.55, "r²SCAN+rVV10": -0.59, "optB88-vdW": -0.48, "RPBE": 0.04}, "in_rev-vdW-DF2": {"copies_by_their_bonds": {"Si to 1 Si": 6, "H to 1 Nb (×2); Si to 2 Nb and 2 Si": 3, "H to 1 Nb; Si to 1 Nb and 1 Si": 3}, "bonds_to_the_slab_Å": {"H–Nb": "1.88 to 2.02", "Si–Nb": "2.57 to 2.89", "Si–Si": "2.27 to 2.52"}, "to_the_nearest_other_copy_Å": "3.21 to 3.56", "mean_bader_charge_e": -0.16, "work_function_eV": 4.64, "largest_move_of_a_slab_atom_Å": 0.24, "the_last_copy_is_bonded": "Si to 1 Si", "the_last_copy's_wavenumbers_cm-1": "131 153 239 264 461 520 832 894 912 2129 2142 2205", "structure_Å": "Si 5.21 5.42 0.38; Si 12.03 5.48 1.83; Si 8.80 1.91 1.83; Si 5.06 9.24 2.52; Si -3.24 9.46 2.11; Si 4.65 2.33 2.11; Si 1.84 5.67 2.52; Si 12.94 2.10 2.52; Si 0.92 9.04 1.83; Si 1.99 1.85 0.38; Si 8.44 8.98 0.38; Si 7.87 5.90 2.11"}}, {"copies": 13, "per_nm²": 8.5, "mean_of_all_copies_eV": {"rev-vdW-DF2": -0.4, "r²SCAN+rVV10": -0.43, "optB88-vdW": -0.33, "RPBE": 0.22}, "in_rev-vdW-DF2": {"copies_by_their_bonds": {"Si to 1 Si": 7, "H to 1 Nb; Si to 1 Nb and 1 Si": 2, "H to 1 Nb (×2); Si to 2 Nb and 2 Si": 2, "Si to 1 Nb": 1, "H to 1 Nb (×2); Si to 2 Nb and 1 Si": 1}, "bonds_to_the_slab_Å": {"H–Nb": "1.87 to 2.02", "Si–Nb": "2.55 to 2.95", "Si–Si": "2.20 to 2.56"}, "to_the_nearest_other_copy_Å": "3.12 to 3.69", "work_function_eV": 4.77, "largest_move_of_a_slab_atom_Å": 0.98, "the_last_copy_is_bonded": "H to 1 Nb (×2); Si to 2 Nb and 1 Si", "the_last_copy's_wavenumbers_cm-1": "167 205 369 421 514 574 587 1145 1339 1584 1658 2194", "structure_Å": "Si 7.16 6.13 2.00; Si 8.15 2.21 1.86; Si 2.33 5.88 2.44; Si 5.33 0.10 2.47; Si 2.09 1.81 0.43; Si 4.20 9.07 2.41; Si 8.43 8.92 0.35; Si 10.79 4.86 1.89; Si -0.61 3.18 2.82; Si -3.44 9.59 2.15; Si -0.95 7.13 1.74; Si 11.65 0.79 1.63; Si 4.87 3.92 0.94"}}, {"copies": 14, "per_nm²": 9.1, "mean_of_all_copies_eV": {"rev-vdW-DF2": -0.19, "r²SCAN+rVV10": -0.2, "optB88-vdW": -0.12, "RPBE": 0.41}, "in_rev-vdW-DF2": {"copies_by_their_bonds": {"Si to 1 Si": 9, "H to 1 Nb (×2); Si to 2 Nb and 3 Si": 3, "Si to 1 Nb and 2 Si": 2}, "bonds_to_the_slab_Å": {"H–Nb": "1.84 to 1.87", "Si–Nb": "2.52 to 2.67", "Si–Si": "2.37 to 2.86"}, "to_the_nearest_other_copy_Å": "3.09 to 3.45", "mean_bader_charge_e": -0.1, "work_function_eV": 4.88, "largest_move_of_a_slab_atom_Å": 0.56, "the_last_copy_is_bonded": "Si to 1 Si", "the_last_copy's_wavenumbers_cm-1": "135 153 272 340 497 514 821 890 914 2094 2170 2186", "structure_Å": "Si -4.22 9.49 2.16; Si 5.23 9.73 2.60; Si 7.04 6.85 2.01; Si 9.71 5.72 0.80; Si 4.11 5.85 0.92; Si 0.70 1.89 1.08; Si 8.75 3.42 2.69; Si -1.42 9.29 0.86; Si -1.81 6.37 2.41; Si 1.53 9.92 2.45; Si 6.51 2.14 0.83; Si 1.57 5.70 2.85; Si 3.87 2.64 2.35; Si 12.09 2.12 2.40"}}, {"copies": 15, "per_nm²": 9.8, "each_further_copy_eV": {"rev-vdW-DF2": 0.84, "r²SCAN+rVV10": 1.02, "optB88-vdW": 1.17, "RPBE": 1.71, "range": "0.87 eV, 73% of their mean size (0.33 eV without RPBE)", "signs": "agree"}, "mean_of_all_copies_eV": {"rev-vdW-DF2": -0.13, "r²SCAN+rVV10": -0.12, "optB88-vdW": -0.03, "RPBE": 0.5}, "in_rev-vdW-DF2": {"copies_by_their_bonds": {"Si to 1 Si": 9, "H to 1 Nb (×2); Si to 2 Nb and 3 Si": 2, "Si to 1 Nb and 3 Si": 1, "H to 1 Nb; Si to 2 Nb and 3 Si": 1, "H to 1 Nb (×2); Si to 2 Nb and 2 Si": 1, "H to 1 Nb; Si to 2 Si": 1}, "bonds_to_the_slab_Å": {"H–Nb": "1.83 to 2.04", "Si–Nb": "2.55 to 2.65", "Si–Si": "2.31 to 2.92"}, "to_the_nearest_other_copy_Å": "3.01 to 3.36", "mean_bader_charge_e": -0.14, "work_function_eV": 4.81, "largest_move_of_a_slab_atom_Å": 0.67, "the_last_copy_is_bonded": "H to 1 Nb; Si to 2 Si", "the_last_copy's_wavenumbers_cm-1": "154 195 303 453 511 604 714 809 843 1470 2085 2185", "structure_Å": "Si -4.50 9.49 2.12; Si 4.92 9.15 2.77; Si 7.01 6.58 2.01; Si 9.64 5.67 0.81; Si 13.44 2.61 2.53; Si 4.07 5.31 1.05; Si 1.92 1.57 0.62; Si 8.99 3.14 2.67; Si -1.57 9.14 0.86; Si -1.84 6.31 2.43; Si 1.44 9.91 2.48; Si 6.44 2.11 0.85; Si 1.66 6.01 2.76; Si 4.00 2.57 2.54; Si 11.07 0.96 1.11"}}], "denser_layers": "With 16 copies DFT's relaxations left no such layer: a copy broke up (6 starts); two copies came within bonding distance (1 start). So the last row is where the search ended, and a real layer may saturate before or after it.", "unevenness": "In rev-vdW-DF2 these counts lie above patches of a thinner and a denser layer: 14 (0.82 eV a cell). Either the copies gather into islands, or the denser layer rebuilds the face, or the cell or the search missed a lower arrangement.", "lower_structures": ["In rev-vdW-DF2, with 13 in the cell, a start in which a copy broke up ended 0.25 eV a cell lower, so that layer is at best metastable.", "In rev-vdW-DF2, with 14 in the cell, a start in which a copy broke up ended 1.21 eV a cell lower, so that layer is at best metastable.", "In rev-vdW-DF2, with 15 in the cell, a start in which a copy broke up ended 2.03 eV a cell lower, so that layer is at best metastable."], "whether_the_methods_agree_on_further_copies": {"margin_eV": 0.05, "on_each_member's_sign": {"agree": 6, "disagree": 1}, "on_each_pair's_order": {"agree": 19, "disagree": 0, "too_close_to_tell": 2}}, "doubts": ["Some of these results are doubtful; see the notes after them."], "notes_on_the_results": {"doubts": ["With 13 in the cell, atoms of the slab move by up to 1.0 Å, which the listed structures don't show. So those energies include a lifting of atoms or a rebuilding of the face, which wasn't searched for itself. They can lie several eV a cell above the lowest, so no further copy's energy is listed between such a row and the next."]}, "run_times": ["a search for a fragment's layers with the learned potential PET-MAD (159 atoms): 4,204 s on 16 vCPUs (AMD EPYC).", "anneals by molecular dynamics, and relaxations with a learned potential, and not DFT, 10 runs (91 to 151 atoms): 93 to 141 s each on one shared H100.", "relaxations with a learned potential, and not DFT, 10 runs (91 to 151 atoms): 1 to 2 s each on one shared H100.", "rev-vdW-DF2 relaxation of a slab in our DFT code, 46 runs (87 to 151 atoms): 33 to 403 s each on 16 vCPUs (AMD EPYC).", "rev-vdW-DF2 single point on a slab in our DFT code, with a search for lower electronic states, 11 runs (87 to 147 atoms): 16 to 328 s each on 16 vCPUs (AMD EPYC).", "r²SCAN+rVV10 single point on a slab in our DFT code, with a search for lower electronic states, 10 runs (87 to 147 atoms): 89 to 173 s each on 16 vCPUs (AMD EPYC).", "optB88-vdW single point on a slab in our DFT code, with a search for lower electronic states, 10 runs (87 to 147 atoms): 35 to 70 s each on 16 vCPUs (AMD EPYC, Intel Xeon).", "RPBE single point on a slab in our DFT code, with a search for lower electronic states, 10 runs (87 to 147 atoms): 24 to 45 s each on 16 vCPUs (AMD EPYC).", "rev-vdW-DF2 force constants of an adsorbate by finite differences in our DFT code, 9 runs (91 to 147 atoms): 241 to 417 s each on 16 vCPUs (AMD EPYC)."]}